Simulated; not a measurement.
{"formula": "AlN", "space_group": "P6_3mc", "property": "phonon spectrum", "method": {"name": "harmonic phonons by finite displacements in r²SCAN", "program": "The DFT code for the forces and phonopy 4.13 for the interpolation, with our own scripts for the force constants and sums", "known_error": "In our tests of r²SCAN on insulators without moments, the highest optical frequency at Γ, without any longitudinal shift, was typically 1.3% from the measured one (91 crystals) and the entropy at 298 K 1.2% (62), with nine in ten within about 6 and 4%, but one soft polar mode was 30% too low."}, "notes": ["The force constants are from frozen waves at 12 distinct wavevectors, on a superlattice that is at least 12 Å across.", "The LO–TO splitting is from Born charges and ε∞ found by perturbation theory with r²SCAN.", "The optical frequencies at Γ are without the shift of the longitudinal modes.", "The sums over the modes are given whether or not the crystal survives to each temperature, and leave out anharmonicity and thermal expansion.", "An instability between the calculated wavevectors could be missed, as could a weak one to a uniform strain.", "The Debye temperature is that of a Debye spectrum with the same mean frequency, and can lie far from the usual one, which rests on the sound waves.", "The dispersion's lines are in the reciprocal axes of the conventional cell, and run from Γ up to the wave that doubles the primitive cell. A point with * is interpolated, which is least sure for the lowest branches, and can make a real mode imaginary. At ζ = 0 the longitudinal modes have their shift for that direction.", "The remaining notes are on the crystal's structure and ground state.", "The gap in r²SCAN is typically 20 to 30% too narrow, by our tests."], "caution": "The crystal's structure or ground state is in some doubt; see the notes after the results.", "structure": {"cell": {"a": 3.107, "c": 4.978}, "sites": [["Al", "2b", "1/3", "2/3", 0], ["N", "2b", "1/3", "2/3", 0.3816]], "relaxed_in": "r²SCAN", "starting_structure": "a measured one from the Crystallography Open Database"}, "values": {"has_imaginary_modes": false, "highest_frequency_cm-1": 924, "optical_frequencies_at_gamma_cm-1": [250, 250, 559, 621, 664, 664, 677, 677, 740], "highest_longitudinal_frequency_at_gamma_cm-1": 924, "frequencies_at_zone_boundary_cm-1": {"A": [181, 181, 181, 181, 354, 354, 669, 669, 669, 669, 843, 843], "M": [235, 314, 354, 414, 513, 530, 644, 664, 680, 685, 741, 763], "L": [280, 280, 308, 308, 579, 579, 672, 672, 680, 680, 741, 741]}, "dispersion_cm-1": {"(ζ, 0, 0)": {"ζ = 0": [0, 0, 0, 250, 250, 559, 621, 664, 664, 677, 740, 924], "ζ = 1/8*": [94, 95, 171, 269, 307, 542, 621, 663, 678, 679, 736, 911], "ζ = 1/4": [172, 188, 311, 324, 407, 511, 625, 664, 678, 690, 734, 874], "ζ = 3/8*": [220, 271, 344, 435, 444, 526, 635, 664, 679, 680, 730, 818], "ζ = 1/2": [235, 314, 354, 414, 513, 530, 644, 664, 680, 685, 741, 763]}, "(ζ, ζ, 0)": {"ζ = 0": [0, 0, 0, 250, 250, 559, 621, 664, 664, 677, 740, 924], "ζ = 1/6*": [215, 227, 338, 353, 416, 502, 627, 679, 680, 684, 731, 854], "ζ = 1/4": [304, 323, 413, 415, 443, 508, 642, 663, 692, 702, 717, 785], "ζ = 1/3*": [368, 368, 374, 464, 475, 475, 656, 656, 709, 710, 710, 744], "ζ = 1/2": [235, 314, 354, 414, 513, 530, 644, 664, 680, 685, 741, 763]}, "(0, 0, ζ)": {"ζ = 0": [0, 0, 0, 250, 250, 559, 664, 664, 677, 677, 740, 901], "ζ = 1/8*": [51, 51, 94, 245, 245, 540, 664, 664, 676, 676, 753, 897], "ζ = 1/4": [100, 100, 185, 233, 233, 492, 665, 665, 675, 675, 782, 886], "ζ = 3/8*": [144, 144, 211, 211, 273, 428, 667, 667, 672, 672, 813, 867], "ζ = 1/2": [181, 181, 181, 181, 354, 354, 669, 669, 669, 669, 843, 843]}}, "density_of_states": {"bin_width_cm-1": 50, "percent_of_modes": [0, 0, 1, 2, 5, 10, 8, 7, 5, 4, 7, 2, 7, 25, 8, 5, 3, 2, 0]}, "mean_frequency_cm-1": 532, "mean_frequency_by_element_cm-1": {"Al": 437, "N": 627}, "debye_temperature_of_the_mean_frequency_K": 1021, "widest_gap_cm-1": 42, "branch_groups": [{"branches": 6, "range_cm-1": [0, 579], "kinetic_energy_percent": {"Al": 79, "N": 21}}, {"branches": 6, "range_cm-1": [621, 924], "kinetic_energy_percent": {"N": 79, "Al": 21}}], "zero_point_energy_meV_per_atom": 98.9, "vibrational_free_energy_meV_per_atom": {"50 K": 99, "100 K": 99, "200 K": 96, "298 K": 88, "600 K": 36, "1000 K": -85}, "vibrational_entropy_J_per_K_mol_atoms": {"50 K": 0.1, "100 K": 1.0, "200 K": 5.0, "298 K": 9.9, "600 K": 22.9, "1000 K": 34.5}, "isochoric_heat_capacity_J_per_K_mol_atoms": {"50 K": 0.4, "100 K": 2.8, "200 K": 9.5, "298 K": 14.8, "600 K": 21.5, "1000 K": 23.6}, "isochoric_specific_heat_at_298_K_J_per_g_K": 0.724, "mean_on_site_force_constant_N_per_m": {"Al": 352, "N": 349}, "rms_displacement_along_one_axis_at_298_K_Å": {"Al": 0.055, "N": 0.058}, "rms_displacement_along_one_axis_at_0_K_Å": {"Al": 0.041, "N": 0.047}, "rms_displacement_by_axis_at_298_K_Å": {"Al": {"c": 0.057, "perpendicular to c": 0.054}, "N": {"c": 0.059, "perpendicular to c": 0.057}}}, "measured": ["The measured heat capacity is 15.05 J/(K·mol of atoms), at 300 K (quoted by Nath et al., arXiv:1603.06924, 2016).", "The measured standard entropy is 10.1 J/(K·mol of atoms), at 298 K (quoted by the CRC Handbook of Chemistry and Physics, 2000).", "A measured heat capacity is at constant pressure, and so tends to lie above one at constant volume. It also includes any share of the spins and of the conduction electrons.", "A measured entropy includes any share of the spins and of the conduction electrons, and what expansion adds, which a value at a fixed volume leaves out.", "Measured: Debye temperature 680 °C (wurtzite).", "Measured: Debye temperature 1150 K (298 K).", "Measured: Debye temperature 903 K (hexagonal, from elastic constants, from single-crystal elastic constants).", "Measured: heat capacity 15.2 J/(K·mol of atoms).", "Measured: heat capacity 30.4 J/(mol K), or 15.2 J/(K·mol of atoms) (ceramic, 98-99.8% purity).", "Measured: heat capacity 30.1 J/(mol K) (300 K).", "Measured on AlN (F-43m): highest zone-centre phonon 646 cm⁻¹ (film, infrared spectroscopic ellipsometry).", "Measured: standard entropy 20 J/(mol K) (wurtzite, 298 K).", "Measured: standard entropy 20.2 J/(mol K) (single crystal, 298 K).", "Measured: standard entropy 20.2 J/(mol K) (298.15 K, evaluated compilation).", "Measured: zone-centre LO phonon 894 cm⁻¹ (298 K).", "Measured: zone-centre LO phonon 112.8 meV (wurtzite).", "Measured: zone-centre LO phonon 111 meV (E1)."], "ground_state": {"method": "r²SCAN", "program": "dft", "energy_above_hull_meV_per_atom": 0, "magnetic_order": "none"}, "notes_on_the_results": {"notes": ["The zone's boundary is listed only where a wave doubles the cell. The softest mode there has 68% of its kinetic energy on Al and 32% on N, and moves the atoms mostly perpendicular to c.", "The remaining notes are on the crystal's structure and ground state.", "Only estimates put some other structures of this formula higher, so one may still be lower. They rest partly on a stored DFT result in the DFT code's r²SCAN, and partly on structures that a learned potential relaxed, and DFT didn't."]}, "run_times": {"this_property": ["r²SCAN single point, 15 runs: from 2 s to 16 s (both of those: 4 atoms, 8×8×8 k-mesh) on 4 vCPUs (Intel Xeon), summing to 2.5 min.", "r²SCAN single point, 34 runs (16 atoms, 128 k-points): 4 to 16 s each on 16 vCPUs (Intel Xeon), summing to 4.1 min.", "r²SCAN DFPT permittivity and Born charges with their ground state (4 atoms, 320 k-points, 384-point k-mesh for the field's response in a reduced basis): 17 s on 4 vCPUs (Intel Xeon).", "phonopy, phonon spectrum and thermal properties from given force constants (4 atoms): 2 s on 4 vCPUs (AMD EPYC).", "phonopy, phonon density of states from given force constants (4 atoms): 2 s on 4 vCPUs (AMD EPYC).", "phonopy, phonon dispersion from given force constants (4 atoms): 2 s on 4 vCPUs (AMD EPYC).", "Together these used 78 vCPU-minutes."]}}